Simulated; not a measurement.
{"series": "a molecule that passivates one dangling bond and frees an H atom (at H109, a dangling bond on Si, backed by two Si and one Ge (a model of the Pb1 centre)) in a stack of SiO₂ on strained Si₀.₇₅Ge₀.₂₅(001), by the molecule", "what_changes": "the molecule", "about": "These values are gathered from the members' own records, and the series may have further members that aren't given here. A pair of members is compared in the methods that have both. The methods disagree on it if two put it in opposite orders, each by more than any stated margin, and it's otherwise too close to tell if one is within that margin. Signs are counted likewise. A percentage is null where the mean size is within the margin. Agreement between methods doesn't show that they're right.", "quantities": [{"quantity": "the barrier from the start, in eV", "methods_and_checks": ["Plane-wave PAW DFT, with waves that fade out about a cutoff of 510 eV and end at 561, the one k-point (¼, ¼, ¼) and 0.01 eV of Gaussian smearing. A learned potential proposed each route, and r²SCAN and HSE06 each relaxed its ends and its elastic band, unless a member's note says otherwise. The other hybrids are single points on HSE06's path, and the other functionals on r²SCAN's. Each member has its own lowest route, so the partner atoms can differ, as well as what the series changes. A route has a start and an end. Each is this route's own local minimum, with the reactants or the products side by side, and their lowest form can lie well under it. A site alone was relaxed once from the clean stack's structure, with no search for lower forms. Against 10 measured activation energies of H₂'s reaction with dangling bonds and of the H's loss, with zero-point terms, HSE06 was 0.35 eV off on average (16% of their size). That missed our marks, but beat predicting no change between like cases. The others' mean misses were: HISS 0.36 eV (17%), r²SCAN 0.39 eV (18%). At the Si and Ge of a channel, its barriers counted from H₂ in the gas were on average 0.33 eV too low (21%), and its energies to free an H atom 0.48 eV too high (18%). Some of the measured barriers count from H₂ dissolved in the oxide, which could move that first error by 0.1 eV (6%) either way. Those are all in Si, SiGe, SiC or SiO₂, and no other material's, passivant's or step's energy was checked. On SiO₂ on strained Si₀.₇₅Ge₀.₂₅(001): The disorder of so small a cell leaves a built-in field of about 0.5 V/nm in the film, in HSE06, which shifts its levels with depth. The alloy's order has two planes of pure Si and two of half Ge in turn, which a trend with depth will follow. The three planes beside interface 2 have no Ge."], "members": [{"member": "HCl"}, {"member": "HF", "note": "In HSE06 and r²SCAN the program warned that an end may lie above its minimum, which would make the barrier from it too low. In HSE06 the path passes a well of at least 0.23 eV, so it is more than one step, and only one of its tops was climbed. In HSE06 the path dips at least 0.08 eV under its start on that side of the top, so the barrier from that dip is higher. In r²SCAN the path passes a well of at least 0.24 eV, so it is more than one step, and only one of its tops was climbed. In r²SCAN the path dips at least 0.05 eV under its start on that side of the top, so the barrier from that dip is higher."}, {"member": "H₂", "HSE06": 1.22, "HISS": 1.2, "LC-ωPBE": 1.19, "r²SCAN": 1.22, "r²SCAN+rVV10": 1.22, "RPBE": 1.32}, {"member": "H₂O", "note": "In HSE06 and r²SCAN the H that is given off ends bonded to Si97, and not as a free atom. In r²SCAN the program warned that an end may lie above its minimum, which would make the barrier from it too low.", "HSE06": 2.02, "LC-ωPBE": 2.03, "RPBE": 1.97}, {"member": "H₂S", "note": "In HSE06 the step between the relaxed ends differs from its name, as Si125–S209 also forms. In HSE06 and r²SCAN the program warned that an end may lie above its minimum, which would make the barrier from it too low. In r²SCAN the end lies under 0.03 eV below the top, and so is hardly a minimum. The two paths differ in whether Si125–S209 changes, so some of the functionals' spread may come from that.", "HSE06": 1.63, "HISS": 1.67, "r²SCAN": 1.73, "RPBE": 1.84}, {"member": "NH₃", "note": "In HSE06 and r²SCAN the step between the relaxed ends differs from its name, as Si97–Si102 also breaks. In HSE06 and r²SCAN the H that is given off ends bonded to Si102, and not as a free atom.", "HSE06": 1.77, "HISS": 1.89, "LC-ωPBE": 1.89, "r²SCAN": 1.69, "r²SCAN+rVV10": 1.69}]}, {"quantity": "the reverse barrier, in eV", "methods_and_checks": ["Plane-wave PAW DFT, with waves that fade out about a cutoff of 510 eV and end at 561, the one k-point (¼, ¼, ¼) and 0.01 eV of Gaussian smearing. A learned potential proposed each route, and r²SCAN and HSE06 each relaxed its ends and its elastic band, unless a member's note says otherwise. The other hybrids are single points on HSE06's path, and the other functionals on r²SCAN's. Each member has its own lowest route, so the partner atoms can differ, as well as what the series changes. A route has a start and an end. Each is this route's own local minimum, with the reactants or the products side by side, and their lowest form can lie well under it. A site alone was relaxed once from the clean stack's structure, with no search for lower forms. Against 10 measured activation energies of H₂'s reaction with dangling bonds and of the H's loss, with zero-point terms, HSE06 was 0.35 eV off on average (16% of their size). That missed our marks, but beat predicting no change between like cases. The others' mean misses were: HISS 0.36 eV (17%), r²SCAN 0.39 eV (18%). At the Si and Ge of a channel, its barriers counted from H₂ in the gas were on average 0.33 eV too low (21%), and its energies to free an H atom 0.48 eV too high (18%). Some of the measured barriers count from H₂ dissolved in the oxide, which could move that first error by 0.1 eV (6%) either way. Those are all in Si, SiGe, SiC or SiO₂, and no other material's, passivant's or step's energy was checked. On SiO₂ on strained Si₀.₇₅Ge₀.₂₅(001): The disorder of so small a cell leaves a built-in field of about 0.5 V/nm in the film, in HSE06, which shifts its levels with depth. The alloy's order has two planes of pure Si and two of half Ge in turn, which a trend with depth will follow. The three planes beside interface 2 have no Ge."], "members": [{"member": "HCl", "HSE06": 0.39, "HISS": 0.51, "LC-ωPBE": 0.63, "r²SCAN": 0.28, "r²SCAN+rVV10": 0.28, "RPBE": 0.28}, {"member": "HF", "note": "In HSE06 and r²SCAN the program warned that an end may lie above its minimum, which would make the barrier from it too low. In HSE06 the path passes a well of at least 0.23 eV, so it is more than one step, and only one of its tops was climbed. In HSE06 the path dips at least 0.08 eV under its start on that side of the top, so the barrier from that dip is higher. In r²SCAN the path passes a well of at least 0.24 eV, so it is more than one step, and only one of its tops was climbed. In r²SCAN the path dips at least 0.05 eV under its start on that side of the top, so the barrier from that dip is higher.", "HSE06": 1.25, "HISS": 1.48, "LC-ωPBE": 1.65, "r²SCAN": 1.13, "r²SCAN+rVV10": 1.12, "RPBE": 1.03}, {"member": "H₂", "HSE06": 0.16, "HISS": 0.17, "LC-ωPBE": 0.2, "r²SCAN": 0.08, "r²SCAN+rVV10": 0.09, "RPBE": 0.19}, {"member": "H₂O", "note": "In HSE06 and r²SCAN the H that is given off ends bonded to Si97, and not as a free atom. In r²SCAN the program warned that an end may lie above its minimum, which would make the barrier from it too low.", "HSE06": 1.94, "HISS": 2.11, "r²SCAN": 1.88, "r²SCAN+rVV10": 1.88}, {"member": "H₂S", "note": "In HSE06 the step between the relaxed ends differs from its name, as Si125–S209 also forms. In HSE06 and r²SCAN the program warned that an end may lie above its minimum, which would make the barrier from it too low. In r²SCAN the end lies under 0.03 eV below the top, and so is hardly a minimum. The two paths differ in whether Si125–S209 changes, so some of the functionals' spread may come from that.", "HSE06": 0.15, "HISS": 0.19, "LC-ωPBE": 0.26, "r²SCAN": 0.01, "r²SCAN+rVV10": 0.01, "RPBE": 0.07}]}, {"quantity": "the reaction energy, in eV", "methods_and_checks": ["Plane-wave PAW DFT, with waves that fade out about a cutoff of 510 eV and end at 561, the one k-point (¼, ¼, ¼) and 0.01 eV of Gaussian smearing. A learned potential proposed each route, and r²SCAN and HSE06 each relaxed its ends and its elastic band, unless a member's note says otherwise. The other hybrids are single points on HSE06's path, and the other functionals on r²SCAN's. Each member has its own lowest route, so the partner atoms can differ, as well as what the series changes. A route has a start and an end. Each is this route's own local minimum, with the reactants or the products side by side, and their lowest form can lie well under it. A site alone was relaxed once from the clean stack's structure, with no search for lower forms. Against 10 measured activation energies of H₂'s reaction with dangling bonds and of the H's loss, with zero-point terms, HSE06 was 0.35 eV off on average (16% of their size). That missed our marks, but beat predicting no change between like cases. The others' mean misses were: HISS 0.36 eV (17%), r²SCAN 0.39 eV (18%). At the Si and Ge of a channel, its barriers counted from H₂ in the gas were on average 0.33 eV too low (21%), and its energies to free an H atom 0.48 eV too high (18%). Some of the measured barriers count from H₂ dissolved in the oxide, which could move that first error by 0.1 eV (6%) either way. Those are all in Si, SiGe, SiC or SiO₂, and no other material's, passivant's or step's energy was checked. On SiO₂ on strained Si₀.₇₅Ge₀.₂₅(001): The disorder of so small a cell leaves a built-in field of about 0.5 V/nm in the film, in HSE06, which shifts its levels with depth. The alloy's order has two planes of pure Si and two of half Ge in turn, which a trend with depth will follow. The three planes beside interface 2 have no Ge."], "members": [{"member": "HCl", "HSE06": 1.29, "HISS": 1.24, "LC-ωPBE": 1.21, "r²SCAN": 1.33, "r²SCAN+rVV10": 1.31, "RPBE": 1.48}, {"member": "HF", "note": "In HSE06 and r²SCAN the program warned that an end may lie above its minimum, which would make the barrier from it too low. In HSE06 the path passes a well of at least 0.23 eV, so it is more than one step, and only one of its tops was climbed. In HSE06 the path dips at least 0.08 eV under its start on that side of the top, so the barrier from that dip is higher. In r²SCAN the path passes a well of at least 0.24 eV, so it is more than one step, and only one of its tops was climbed. In r²SCAN the path dips at least 0.05 eV under its start on that side of the top, so the barrier from that dip is higher.", "HSE06": 0.67, "HISS": 0.62, "LC-ωPBE": 0.57, "r²SCAN": 0.65, "r²SCAN+rVV10": 0.64, "RPBE": 0.68}, {"member": "H₂", "HSE06": 1.06, "HISS": 1.03, "LC-ωPBE": 0.99, "r²SCAN": 1.14, "r²SCAN+rVV10": 1.13, "RPBE": 1.13}, {"member": "H₂O", "note": "In HSE06 and r²SCAN the H that is given off ends bonded to Si97, and not as a free atom. In r²SCAN the program warned that an end may lie above its minimum, which would make the barrier from it too low.", "HSE06": 0.08, "HISS": -0.01, "LC-ωPBE": -0.04, "r²SCAN": 0.03, "r²SCAN+rVV10": 0.03, "RPBE": 0.23}, {"member": "H₂S", "note": "In HSE06 the step between the relaxed ends differs from its name, as Si125–S209 also forms. In HSE06 and r²SCAN the program warned that an end may lie above its minimum, which would make the barrier from it too low. In r²SCAN the end lies under 0.03 eV below the top, and so is hardly a minimum. The two paths differ in whether Si125–S209 changes, so some of the functionals' spread may come from that.", "HSE06": 1.48, "HISS": 1.48, "LC-ωPBE": 1.46, "r²SCAN": 1.72, "r²SCAN+rVV10": 1.7}]}, {"quantity": "the top's height over the separated reactants, with the site neutral, any molecule in the gas and any carrier at the band edge of Si₀.₇₅Ge₀.₂₅, in eV", "methods_and_checks": ["Plane-wave PAW DFT, with waves that fade out about a cutoff of 510 eV and end at 561, the one k-point (¼, ¼, ¼) and 0.01 eV of Gaussian smearing. A learned potential proposed each route, and r²SCAN and HSE06 each relaxed its ends and its elastic band, unless a member's note says otherwise. The other hybrids are single points on HSE06's path, and the other functionals on r²SCAN's. Each member has its own lowest route, so the partner atoms can differ, as well as what the series changes. A route has a start and an end. Each is this route's own local minimum, with the reactants or the products side by side, and their lowest form can lie well under it. A site alone was relaxed once from the clean stack's structure, with no search for lower forms. Against 10 measured activation energies of H₂'s reaction with dangling bonds and of the H's loss, with zero-point terms, HSE06 was 0.35 eV off on average (16% of their size). That missed our marks, but beat predicting no change between like cases. The others' mean misses were: HISS 0.36 eV (17%), r²SCAN 0.39 eV (18%). At the Si and Ge of a channel, its barriers counted from H₂ in the gas were on average 0.33 eV too low (21%), and its energies to free an H atom 0.48 eV too high (18%). Some of the measured barriers count from H₂ dissolved in the oxide, which could move that first error by 0.1 eV (6%) either way. Those are all in Si, SiGe, SiC or SiO₂, and no other material's, passivant's or step's energy was checked. On SiO₂ on strained Si₀.₇₅Ge₀.₂₅(001): The disorder of so small a cell leaves a built-in field of about 0.5 V/nm in the film, in HSE06, which shifts its levels with depth. The alloy's order has two planes of pure Si and two of half Ge in turn, which a trend with depth will follow. The three planes beside interface 2 have no Ge."], "members": [{"member": "HCl"}, {"member": "HF", "note": "In HSE06 and r²SCAN the program warned that an end may lie above its minimum, which would make the barrier from it too low. In HSE06 the path passes a well of at least 0.23 eV, so it is more than one step, and only one of its tops was climbed. In HSE06 the path dips at least 0.08 eV under its start on that side of the top, so the barrier from that dip is higher. In r²SCAN the path passes a well of at least 0.24 eV, so it is more than one step, and only one of its tops was climbed. In r²SCAN the path dips at least 0.05 eV under its start on that side of the top, so the barrier from that dip is higher."}, {"member": "H₂", "HSE06": 1.39, "HISS": 1.32, "LC-ωPBE": 1.32, "r²SCAN": 1.34, "r²SCAN+rVV10": 1.24, "RPBE": 1.75}, {"member": "H₂O", "note": "In HSE06 and r²SCAN the H that is given off ends bonded to Si97, and not as a free atom. In r²SCAN the program warned that an end may lie above its minimum, which would make the barrier from it too low.", "HSE06": 1.9, "HISS": 1.95, "LC-ωPBE": 1.94, "r²SCAN": 1.58, "r²SCAN+rVV10": 1.39}, {"member": "H₂S", "note": "In HSE06 the step between the relaxed ends differs from its name, as Si125–S209 also forms. In HSE06 and r²SCAN the program warned that an end may lie above its minimum, which would make the barrier from it too low. In r²SCAN the end lies under 0.03 eV below the top, and so is hardly a minimum. The two paths differ in whether Si125–S209 changes, so some of the functionals' spread may come from that.", "HISS": 1.95, "LC-ωPBE": 2.03, "r²SCAN+rVV10": 1.43, "RPBE": 2.72}, {"member": "NH₃", "note": "In HSE06 and r²SCAN the step between the relaxed ends differs from its name, as Si97–Si102 also breaks. In HSE06 and r²SCAN the H that is given off ends bonded to Si102, and not as a free atom.", "HSE06": 1.95, "HISS": 2.0, "r²SCAN": 1.66, "r²SCAN+rVV10": 1.42, "RPBE": 2.34}]}, {"quantity": "the reaction energy between the separated reactants and products, in eV", "methods_and_checks": ["Plane-wave PAW DFT, with waves that fade out about a cutoff of 510 eV and end at 561, the one k-point (¼, ¼, ¼) and 0.01 eV of Gaussian smearing. A learned potential proposed each route, and r²SCAN and HSE06 each relaxed its ends and its elastic band, unless a member's note says otherwise. The other hybrids are single points on HSE06's path, and the other functionals on r²SCAN's. Each member has its own lowest route, so the partner atoms can differ, as well as what the series changes. A route has a start and an end. Each is this route's own local minimum, with the reactants or the products side by side, and their lowest form can lie well under it. A site alone was relaxed once from the clean stack's structure, with no search for lower forms. Against 10 measured activation energies of H₂'s reaction with dangling bonds and of the H's loss, with zero-point terms, HSE06 was 0.35 eV off on average (16% of their size). That missed our marks, but beat predicting no change between like cases. The others' mean misses were: HISS 0.36 eV (17%), r²SCAN 0.39 eV (18%). At the Si and Ge of a channel, its barriers counted from H₂ in the gas were on average 0.33 eV too low (21%), and its energies to free an H atom 0.48 eV too high (18%). Some of the measured barriers count from H₂ dissolved in the oxide, which could move that first error by 0.1 eV (6%) either way. Those are all in Si, SiGe, SiC or SiO₂, and no other material's, passivant's or step's energy was checked. On SiO₂ on strained Si₀.₇₅Ge₀.₂₅(001): The disorder of so small a cell leaves a built-in field of about 0.5 V/nm in the film, in HSE06, which shifts its levels with depth. The alloy's order has two planes of pure Si and two of half Ge in turn, which a trend with depth will follow. The three planes beside interface 2 have no Ge."], "members": [{"member": "HCl", "HSE06": 1.5, "HISS": 1.39, "LC-ωPBE": 1.4, "r²SCAN": 1.4, "r²SCAN+rVV10": 1.18, "RPBE": 2.02}, {"member": "HF", "note": "In HSE06 and r²SCAN the program warned that an end may lie above its minimum, which would make the barrier from it too low. In HSE06 the path passes a well of at least 0.23 eV, so it is more than one step, and only one of its tops was climbed. In HSE06 the path dips at least 0.08 eV under its start on that side of the top, so the barrier from that dip is higher. In r²SCAN the path passes a well of at least 0.24 eV, so it is more than one step, and only one of its tops was climbed. In r²SCAN the path dips at least 0.05 eV under its start on that side of the top, so the barrier from that dip is higher.", "HSE06": 0.59, "HISS": 0.49, "LC-ωPBE": 0.46, "r²SCAN": 0.49, "r²SCAN+rVV10": 0.41, "RPBE": 0.88}, {"member": "H₂", "HSE06": 1.21, "HISS": 1.13, "LC-ωPBE": 1.09, "r²SCAN": 1.34, "r²SCAN+rVV10": 1.31, "RPBE": 1.46}], "agreement": {"margin": 0.05, "all methods": {"on_each_member's_sign": {"agree": 3, "disagree": 0}, "on_each_pair's_order": {"agree": 2, "disagree": 1}}, "HISS against HSE06": {"on_each_member's_sign": {"agree": 3, "disagree": 0}, "on_each_pair's_order": {"agree": 3, "disagree": 0}, "mean_difference": -0.0967, "mean_absolute_difference_as_percent_of_the_mean_size": 8.8, "mean_absolute_difference_in_changes_between_members_as_percent_of_their_mean_size": 3.3}, "LC-ωPBE against HSE06": {"on_each_member's_sign": {"agree": 3, "disagree": 0}, "on_each_pair's_order": {"agree": 3, "disagree": 0}, "mean_difference": -0.117, "mean_absolute_difference_as_percent_of_the_mean_size": 10.6, "mean_absolute_difference_in_changes_between_members_as_percent_of_their_mean_size": 3.3}, "r²SCAN against HSE06": {"on_each_member's_sign": {"agree": 3, "disagree": 0}, "on_each_pair's_order": {"agree": 3, "disagree": 0}, "mean_difference": -0.0233, "mean_absolute_difference_as_percent_of_the_mean_size": 10.0, "mean_absolute_difference_in_changes_between_members_as_percent_of_their_mean_size": 25.3}, "r²SCAN+rVV10 against HSE06": {"on_each_member's_sign": {"agree": 3, "disagree": 0}, "on_each_pair's_order": {"agree": 2, "disagree": 1}, "mean_difference": -0.133, "mean_absolute_difference_as_percent_of_the_mean_size": 18.2, "mean_absolute_difference_in_changes_between_members_as_percent_of_their_mean_size": 46.2}, "RPBE against HSE06": {"on_each_member's_sign": {"agree": 3, "disagree": 0}, "on_each_pair's_order": {"agree": 3, "disagree": 0}, "mean_difference": 0.353, "mean_absolute_difference_as_percent_of_the_mean_size": 32.1, "mean_absolute_difference_in_changes_between_members_as_percent_of_their_mean_size": 29.7}}}]}